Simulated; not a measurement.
{"formula": "Mg4TaPd5", "space_group": "P4/mmm", "property": "Bader charges", "method": {"name": "r²SCAN, with Bader's analysis of the density", "program": "our DFT code", "known_error": "In our tests on over 100 crystals, our DFT code's and VASP's mean charges of an element differed by 0.01 e in the median, and by about 0.3 e at most, in perchlorates, where our DFT code's match a calculation with all the electrons."}, "notes": ["Sites are numbered by element in the order of the structure's list, and are given only where an element's atoms differ by 0.05 e or more.", "A Bader charge is not an oxidation state: in a salt it's usually smaller, and in an alloy it also counts how the atoms share the space.", "Our own script averages the atoms' charges, and gives any maximum of the density on a bond between two like atoms of a non-metal or metalloid to those atoms.", "Electrons between the atoms, as in an electride, count as an atom's unless the density has a maximum there.", "The values leave out spin–orbit coupling."], "structure": {"cell": {"a": 2.969, "c": 17.837}, "sites": [["Mg", "2g", 0, 0, 0.2061], ["Mg", "2g", 0, 0, 0.4022], ["Ta", "1a", 0, 0, 0], ["Pd", "1d", 0.5, 0.5, 0.5], ["Pd", "2h", 0.5, 0.5, 0.1045], ["Pd", "2h", 0.5, 0.5, 0.3041]], "relaxed_in": "r²SCAN", "starting_structure": "a calculated one from the Alexandria database"}, "values": {"mean_charges_e": {"Mg": 1.57, "Ta": 1.09, "Pd": -1.48}, "charges_of_unlike_sites_e": {"Pd1": -1.57, "Pd2": -1.3, "Pd3": -1.6}, "mean_basin_volumes_Å3": {"Mg": 5.5, "Ta": 14.8, "Pd": 24.1}}, "ground_state": {"method": "r²SCAN", "program": "our DFT code", "energy_above_hull_meV_per_atom": 40, "magnetic_order": "none"}, "run_times": {"this_property": ["Our DFT code, r²SCAN single point with Bader charges (10 atoms, 576 k-points): 27 s on 4 vCPUs (AMD EPYC)."]}}